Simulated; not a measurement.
{"formula": "Ca2YGaO", "space_group": "P4/mmm", "property": "relaxed structure and formation energy", "method": {"name": "r²SCAN", "program": "dft", "known_error": "On compounds other than oxides and halides in our tests, it missed measured formation enthalpies by 0.06 eV per atom and volumes by 1.6% on average. Its competing phases and elements may have used any of our builds. Put on one zero, their energies agreed within 0.13 meV per atom in nine of ten, but about one magnetic run in fifty ended in another state."}, "notes": ["A learned potential took the relaxation's first steps, and DFT finished it. No distortion of lower symmetry was looked for, except any that an order of spins or orbitals brings, so the crystal may be unstable against one.", "The hull is built from a list of measured and predicted phases of these elements, in the same method. Most of those were relaxed by a learned potential and then loosely by DFT, which in a few left the potential's cell as it was.", "In our tests the cohesive energies of 22 transition metals missed by 0.4 eV per atom on average, and a compound carries its elements' errors in proportion.", "The formation energy is relative to fcc Ca, hcp Y (ferromagnetic in r²SCAN, unlike the real metal; the moments lower that metal by about 40 meV per Y atom), α-Ga and O₂ molecules.", "Our list of phases has no other structure of this formula, so none was compared."], "caution": "Some of these results are doubtful; see the notes after them.", "structure": {"cell": {"a": 4.687, "c": 4.797}, "sites": [["Ca", "2e", 0, 0.5, 0.5], ["Y", "1a", 0, 0, 0], ["Ga", "1c", 0.5, 0.5, 0], ["O", "1b", 0, 0, 0.5]], "relaxed_in": "r²SCAN", "before_relaxation": {"source": "a calculated one from the Alexandria database", "space_group": "P4/mmm", "cell": {"a": 4.721, "c": 4.833}, "sites": [["Ca", "2e", 0, 0.5, 0.5], ["Y", "1a", 0, 0, 0], ["Ga", "1c", 0.5, 0.5, 0], ["O", "1b", 0, 0, 0.5]]}}, "values": {"formation_energy_eV_per_atom": -1.561, "energy_above_hull_meV_per_atom": 32, "cohesive_energy_eV_per_atom": 4.35, "band_gap_eV": 0.0, "states_at_fermi_level_per_eV_per_atom": 0.08, "unenhanced_sommerfeld_coefficient_mJ_per_K2_per_mol_of_atoms": 0.2, "density_g_per_cm3": 4.01, "volume_Å3_per_atom": 21.08, "magnetic_order": "none", "dimensions_of_bonding": 3, "is_polar": false, "nearest_neighbours_Å": {"Ca–O": 2.34, "Y–O": 2.4, "Y–Ga": 3.31}, "neighbours": {"Ca": "2 O at 2.34 Å (180° apart), 4 Ca at 3.31 Å, 4 Y at 3.35 Å and 4 Ga at 3.35 Å", "Y": "2 O at 2.40 Å (180° apart) and 4 Ga at 3.31 Å", "Ga": "4 Y at 3.31 Å and 8 Ca at 3.35 Å [cuboctahedron]", "O": "4 Ca at 2.34 Å and 2 Y at 2.40 Å [OCa₄Y₂ octahedron]"}, "lowest_mixture_of_other_formulas": [{"formula": "CaO", "space_group": "Fm-3m", "share_of_atoms": 0.4, "formation_energy_eV_per_atom": -3.219, "structure_is_from": "the Materials Project"}, {"formula": "YGa", "space_group": "Cmcm", "share_of_atoms": 0.4, "formation_energy_eV_per_atom": -0.764, "structure_is_from": "the Materials Project"}, {"formula": "Ca", "share_of_atoms": 0.2}], "energy_above_that_mixture_meV_per_atom": 32}, "notes_on_the_results": {"notes": ["The states at the Fermi level are averaged over about 0.1 eV. Its bands overlap so little that this average may be what gives it most of them, so they and the Sommerfeld coefficient are only rough.", "No moments survive from a start with parallel spins.", "It has no gap, as the valence and conduction bands overlap, by at least 0.14 eV.", "Its bands, in r²SCAN, touch or overlap only slightly, and that functional can close a real gap."]}, "run_times": {"relaxation_and_ground_state": ["The learned potential PET-MAD, first guess at the structure, which DFT may not use (5 atoms): 10 s on 4 vCPUs (AMD EPYC).", "r²SCAN single point, 4 runs (5 atoms): from 6 s (5×5×5 k-mesh, spin-polarised) to 10 s (288 k-points, spin-polarised, light settings) on 4 vCPUs (AMD EPYC), summing to 32 s.", "r²SCAN relaxation (5 atoms, 360 k-points, 5 steps): 12 s on 4 vCPUs (AMD EPYC).", "r²SCAN single point with band energies, 3 runs (5 atoms, 392 k-points): from 8 s (bands at 13 k-points) to 11 s (bands at 207 k-points) on 4 vCPUs (AMD EPYC), summing to 27 s.", "r²SCAN single point with band energies (5 atoms, 392 k-points, bands at 615 k-points): 7 s on 16 vCPUs (AMD EPYC).", "Together these used 7.3 vCPU-minutes."]}}